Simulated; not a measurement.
{"formula": "Ag2VI3O11", "space_group": "Pbca", "property": "a calculation that gave no result", "of": "relaxed structure and ground state", "method": {"name": "MS2", "program": "VASP 6.6.1", "in_general": "The crystal is relaxed with density functional theory in VASP, a plane-wave PAW code, using MS2, a meta-GGA functional, with spin. DFT starts from a learned potential's guess (PET-MAD or PET-OMat) where that lies near the starting structure, and from the starting structure too where the guess goes far. A few collinear magnetic orders are tried wherever a moment survives, and the relaxation keeps the starting symmetry unless such an order lowers it. All this is at 0 K, for perfectly ordered crystals, without zero-point energy, spin–orbit coupling, a Hubbard U or long-range dispersion forces. VASP gives the energies, forces and stresses, and our own optimiser moves the atoms and the cell, with the stress corrected for the finite cutoff. In our tests, runs on one structure settled in states up to 0.17 eV per atom apart, and volumes were up to 8% too small."}, "notes": ["Its times may leave out other runs that it had begun."], "structure": {"relaxed_in": null, "starting_structure": "a measured one from the Crystallography Open Database", "before_relaxation": {"space_group": "Pbca", "cell": {"a": 7.172, "b": 35.245, "c": 7.776}, "sites": [["Ag", "8c", 0.0529, 0.0834, 0.2249], ["Ag", "8c", 0.0536, 0.2385, 0.7829], ["V", "8c", 0.0485, 0.5805, 0.7778], ["I", "8c", 0.1777, 0.6847, 0.0531], ["I", "8c", 0.1871, 0.6484, 0.5332], ["I", "8c", 0.2482, 0.0076, 0.0165], ["O", "8c", 0.0179, 0.1196, 0.8801], ["O", "8c", 0.0458, 0.6867, 0.4612], ["O", "8c", 0.0545, 0.5301, 0.9022], ["O", "8c", 0.0561, 0.0369, 0.9447], ["O", "8c", 0.0747, 0.1869, 0.4173], ["O", "8c", 0.0835, 0.6055, 0.947], ["O", "8c", 0.1813, 0.6896, 0.8229], ["O", "8c", 0.202, 0.6213, 0.3351], ["O", "8c", 0.2211, 0.5312, 0.2225], ["O", "8c", 0.2207, 0.7336, 0.1053], ["O", "8c", 0.2348, 0.0738, 0.6925]]}}, "notes_on_the_results": {"notes": ["It was stopped before it finished."]}, "run_times": {"this_calculation": ["The learned potential PET-OMat, first guess at the structure, which DFT may not use (136 atoms): 37 s on 4 vCPUs (AMD EPYC).", "VASP, MS2 single point, unfinished, 2 runs (136 atoms, 9 k-points, spin-polarised, light settings): 6.0 h each on 16 vCPUs.", "Together these used 192 vCPU-hours."]}}